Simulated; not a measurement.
{"title": "CF₃• breaking the Si–Si dimer bond of (*Si)₂(*SiF)SiF, on Si(100)-(2×1), with one F on each dimer atom", "sort": "a radical's attack on a dimer bond", "process": "chemical etching, by neutral molecules or atoms in a vacuum, with no ions, light or solvent", "equation": "(*Si)₂(*SiF)SiF + CF₃(g) → (*Si)₂SiF(CF₃) + *SiF•", "notation": "A star marks an atom that is bound to the rest of the solid, a dot a dangling bond, and (g) one molecule or atom in the gas.", "surface": "Si(100)-(2×1), with one F on each dimer atom.", "molecules": ["CF₃, trifluoromethyl radical"], "series": [{"series": "A radical breaks one of a surface atom's bonds (the surface: Si(100)-(2×1), with one F on each dimer atom; the site: 1; the bond: to *SiF (a dimer bond); the atom's end groups: F; the atom's bonds to the solid: 3; the atom that the radical attacks: the reacting one)", "what_changes": "the etchant", "here": "CF₃"}, {"series": "A radical breaks one of a surface atom's bonds (the etchant: CF₃; the surface: Si(100)-(2×1), with one F on each dimer atom; the site: 1; the atom's end groups: F; the atom's bonds to the solid: 3; the atom that the radical attacks: the reacting one; the kind of bond: one to the solid)", "what_changes": "the bond", "here": "to *SiF (a dimer bond)"}, {"series": "A radical breaks one of a surface atom's bonds (the etchant: CF₃; the atom's end groups: F; the atom's bonds to the solid: 3; the atom that the radical attacks: the reacting one; the kind of bond: one to the solid)", "what_changes": "the surface and its site, and where an atom has unlike bonds the one that breaks", "here": "Si(100)-(2×1), with one F on each dimer atom; site 1; (*Si)₂(*SiF)SiF; bond to *SiF (a dimer bond)"}], "method": {"slab": "The slab was cut from the bulk crystal, with 7 atomic layers and an H-capped back. The lowest 2 layers and their H are held. For this record DFT relaxed all but the 32 held atoms of the slab's 80 (Si₅₆H₁₆F₈), in a periodic cell of 10.87 by 10.87 Å at 90° (1.18 nm²) that is 27.5 Å high. The cell's sides and the held atoms' places were set beforehand, with our DFT code, another plane-wave PAW code.", "dft": "Plane-wave PAW DFT in VASP 6.6.1, with a cutoff of 500 eV, a 2×2 mesh of k-points shifted from Γ by 0.5 and 0.5 of a step, Gaussian smearing of 0.01 eV and a dipole correction. Each gas is one molecule in a box, at the same cutoff. The PAW datasets are VASP's C_GW_new, F_GW_new, H_GW and Si, whose projectors are applied in real space on slabs. Structures were converged on r²SCAN+rVV10's own forces, to 0.03 eV/Å unless a doubt says otherwise, by our optimiser, in which a learned potential only chooses the next point. Each energy is then a single point from a fresh start, with its total moment held at a whole number. Where a closed shell on a slab had orbitals that polarise easily, or a narrow gap, a start with opposed moments was tried too, and a triplet if that won, if the gap was narrow or, in r²SCAN+rVV10, if one atom had filled and empty levels close together. A molecule with a small gap was tried at other total moments. Other methods began from r²SCAN+rVV10's moments, and on a slab kept an open shell's total. The lowest state is given, and that search can miss a lower one. The values in HSE06-D3(BJ), rev-vdW-DF2 and RPBE are such single points on r²SCAN+rVV10's structures, and not those methods' own minima or saddles. RPBE has no dispersion term, so can put a state that dispersion binds, as it does a large adsorbed molecule, far too high. Short launches in RPBE start each run, seed its spins, and print the charges of r²SCAN+rVV10's orbitals, which they then hold still. Their energies and forces, of which VASP can warn, aren't used. HSE06's exact exchange is on VASP's coarser grid (PRECFOCK = Fast), which by an estimate puts about 1% of such cases off by 0.02 to 0.05 eV, or over 10% of a small value.", "search": "Paths were searched with the potential PET-MAD (PET-MAD-S 1.6, learned from r²SCAN without spin), with D3(BJ) added. From 1 choice of reacting atoms it relaxed 109 poses with the bonds half made, tried to climb from 3 of them to saddles, and drove the bonds from 10 other starts, and found 11 paths, repeats included. 4 of the lowest paths were then tried in DFT. The record gives one that runs downhill from the gas if there is one, and otherwise the lowest, preferring those without side reactions. Each saddle has a negative curvature in DFT, and was followed down on both sides. A lower path, or another reaction altogether, may exist. Any barrier between the gas and the path's start wasn't searched for in DFT. Beside those counts, a second search from 21 new starts, with another learned potential, offered DFT one further path. Paths that begin after some other reaction were refused. The lowest product was also sought by a second search, from new starts. Products with no other broken bond were also sought from every side of the bond. DFT also relaxed an adsorbed form that an earlier search had met on this surface, for this step or another. That gave the adsorbed complex. In a further try DFT led the etchant to the bond along 5 open lines, which PET-MAD had helped to choose. On a line, one of the etchant's atoms was held near points 0.2 Å apart while the rest relaxed roughly, and was then let go. Saddles were sought freely from the humps of any line that ended as asked. Of 5 starts, 4 gave the step's new bonds with no other change, and 1 took the etchant to another atom or bond. That gave no sound path that is over 0.1 eV lower.", "clusters": "A value “on a cluster” is the slab's in HSE06-D3(BJ), plus the named method's less HSE06-D3(BJ)'s on CH12F5Si9, which is cut from each structure around the reacting atoms, with H on its 12 cut bonds. A gas is its own cluster. Those runs are PySCF's, all-electron and scalar-relativistic (X2C), with density fitting and no counterpoise correction. The functionals are in x2c-TZVPPall with added diffuse functions, and the VV10 and rVV10 terms are evaluated on densities that were converged without them. Whatever the cluster leaves out, such as most of a molecule's binding by dispersion, stays the hybrid's. As a test of the cut, the change from r²SCAN+rVV10 to HSE06-D3(BJ) in the barrier differs by 0.01 eV between cluster and slab, or 4% of that value. In six steps of deposition, ωB97M-V's values on a cluster lay a mean 0.07 eV (6%) from its values on the whole slab in our DFT code, mostly binding more, and 0.19 eV (25%) for one adsorption.", "zero_point_terms": "They are harmonic, from the vibrations of 12 atoms at and around the reacting bonds, with all the others held. DFT's are from central differences of 0.03 Å, which soften the turning of an X–H, so that a free H₂'s or HF's reads up to about 200i cm⁻¹. "}, "known_errors": ["For five abstractions of H from silanes and germane by H or Br atoms in the gas, whose measured activation energies are 0.03 to 0.22 eV, r²SCAN+rVV10 and HSE06-D3(BJ) gave no barrier, and CCSD(T) on r²SCAN+rVV10's paths was 67% too low, so all missed our mark. The highest step of one atom's removal didn't predict the measured activation energies of eight whole etches of Si and SiO₂, and missed our mark. Three of those, all by halogens or their atoms, had a stage for which no path to a stable product was found, and the other five were off by 0.8 eV on average (about 80%). These checks, and any counts of repeated searches, are from calculations in our DFT code, another code. The quickest 26 of 28 steps that were searched afresh in both codes had the same sort of outcome, though in one a search found only a part of the path. Their r²SCAN+rVV10 barriers and other energies differed by a mean 0.018 eV (under 2%), and by at most 0.05 eV but for two reaction energies (0.13 and 0.28 eV), whose searches probably found different products. The other 2 weren't compared.", "In a random 44 steps with a whole barrier, a harder search from another seed moved that by a mean 0.04 eV (3%), and lowered no highest saddle by over 0.05 eV, but in two it found only a barrier 0.3 or 0.5 eV (5 or 48%) higher. Of eight with a partial or stray path, it lowered one by 1.05 eV (75% of those barriers' mean). Of 11 with no barrier, it gave a saddle in one. ", "Energies are electronic ones, extrapolated to no smearing, with no zero-point, thermal or entropy terms and no spin–orbit coupling. They hold for this slab and coverage, and the slab's size wasn't varied for this case.", "A radical's barrier depends on the side from which it comes, and even a harder search can miss the best side. "], "doubts": ["Semilocal DFT spreads an unpaired electron too widely, which usually lowers a radical's barriers, and can remove them."], "reacting_bonds": {"mechanism_searched": "The radical binds to the reacting Si atom, and the bond parts. An attack on the bond's other atom is another step.", "site_and_mechanism": "directly", "bonds_to_form": ["Si49–C81"], "bonds_to_break": ["Si49–Si52"]}, "outcome": "One saddle was found on the path.", "values": [{"quantity": "barrier", "definition": "The energy of the saddle less that of the adsorbed complex. The path itself starts 0.11 eV above the latter, and no barrier between those two was calculated.", "eV": {"r²SCAN+rVV10": 0.38, "HSE06-D3(BJ)": 0.5, "rev-vdW-DF2": 0.27, "RPBE": 0.48, "ωB97M-V on a cluster": 0.5}, "agreement": "The slab's 3 methods with dispersion span 0.23 eV, or 61% of r²SCAN+rVV10's value.", "zero_point_term_to_add_eV": {"r²SCAN+rVV10": -0.02}}, {"quantity": "saddle's energy from the gas", "definition": "The energy of the saddle less that of the reactants apart. It's negative where the saddle lies below the gas's level.", "eV": {"r²SCAN+rVV10": 0.08, "HSE06-D3(BJ)": 0.34, "rev-vdW-DF2": 0.07, "RPBE": 0.73, "ωB97M-V on a cluster": 0.31}, "agreement": "The slab's 3 methods with dispersion agree on the sign, and span 0.27 eV. RPBE, without dispersion, has the same sign as r²SCAN+rVV10.", "zero_point_term_to_add_eV": {"r²SCAN+rVV10": 0.01}}, {"quantity": "reverse barrier", "definition": "The energy of the saddle less that of the path's end.", "eV": {"r²SCAN+rVV10": 1.08, "HSE06-D3(BJ)": 1.2, "rev-vdW-DF2": 1.06, "RPBE": 0.96, "ωB97M-V on a cluster": 1.35}, "agreement": "The slab's 3 methods with dispersion span 0.14 eV, or 13% of r²SCAN+rVV10's value.", "zero_point_term_to_add_eV": {"r²SCAN+rVV10": -0.03}}, {"quantity": "largest rise", "definition": "Each method's own largest rise from one state to a later one, between the reactants and the products, among the states that it calculated. In r²SCAN+rVV10 it's from the adsorbed complex to the saddle.", "eV": {"r²SCAN+rVV10": 0.38, "HSE06-D3(BJ)": 0.5, "rev-vdW-DF2": 0.27, "RPBE": 0.73, "ωB97M-V on a cluster": 0.5}, "agreement": "The slab's 3 methods with dispersion span 0.23 eV, or 61% of r²SCAN+rVV10's value.", "zero_point_term_to_add_eV": {"r²SCAN+rVV10": -0.02}}, {"quantity": "adsorption energy", "definition": "The energy of the adsorbed complex less that of the reactants apart. It's negative where the gas binds, before it reacts. Only places near the reacting sites were searched.", "eV": {"r²SCAN+rVV10": -0.3, "HSE06-D3(BJ)": -0.16, "rev-vdW-DF2": -0.2, "RPBE": 0.25, "ωB97M-V on a cluster": -0.18}, "agreement": "The slab's 3 methods with dispersion agree on the sign, and span 0.14 eV, or 47% of r²SCAN+rVV10's value. RPBE, without dispersion, has the opposite sign to r²SCAN+rVV10.", "zero_point_term_to_add_eV": {"r²SCAN+rVV10": 0.03}}, {"quantity": "reaction energy", "definition": "The energy of the path's end less that of the reactants apart. It's negative where the step releases energy. The product is the minimum in which this path ends, and may not be the lowest.", "eV": {"r²SCAN+rVV10": -1.0, "HSE06-D3(BJ)": -0.86, "rev-vdW-DF2": -0.99, "RPBE": -0.23, "ωB97M-V on a cluster": -1.04}, "agreement": "The slab's 3 methods with dispersion agree on the sign, and span 0.14 eV, or 14% of r²SCAN+rVV10's value. RPBE, without dispersion, has the same sign as r²SCAN+rVV10.", "zero_point_term_to_add_eV": {"r²SCAN+rVV10": 0.03}}], "rate_constants": {"about": "log₁₀ of rates in s⁻¹ over one saddle at one site, by harmonic transition-state theory. Each takes its method's energies, and r²SCAN+rVV10's quantum vibrations of the atoms that the zero-point terms cover, with those under 50 cm⁻¹ raised to that. The spread is that of the methods with dispersion. It isn't the whole error, since tunnelling, other paths, anharmonic motion and the other atoms' entropy are left out. None is given where a barrier is too low for the theory, or from a molecule that the method binds by under 3kT. They haven't been checked against measurements, and aren't rates of growth or etching.", "tables": [{"of": "From the gas over the saddle. It's for a free site and an ideal gas at 1 Torr, and holds while adsorbed molecules mostly desorb again. None is given where they would mostly fill the site.", "rates": [{"celsius": 25, "log10_per_second": {"r²SCAN+rVV10": -0.8, "HSE06-D3(BJ)": -5.1, "rev-vdW-DF2": -0.6, "RPBE": -11.8, "ωB97M-V on a cluster": -4.7}, "spread_in_decades": 4.5}, {"celsius": 250, "log10_per_second": {"r²SCAN+rVV10": 0.2, "HSE06-D3(BJ)": -2.3, "rev-vdW-DF2": 0.3, "RPBE": -6.1, "ωB97M-V on a cluster": -2.0}, "spread_in_decades": 2.6}, {"celsius": 600, "log10_per_second": {"r²SCAN+rVV10": 0.9, "HSE06-D3(BJ)": -0.6, "rev-vdW-DF2": 1.0, "RPBE": -2.8, "ωB97M-V on a cluster": -0.4}, "spread_in_decades": 1.6}]}, {"of": "From the adsorbed complex over the saddle. The molecule can desorb instead, so this doesn't rank gases by how readily they react.", "rates": [{"celsius": 25, "log10_per_second": {"r²SCAN+rVV10": 6.0, "HSE06-D3(BJ)": 3.9, "rev-vdW-DF2": 7.8, "RPBE": null, "ωB97M-V on a cluster": 4.0}, "spread_in_decades": 3.9}, {"celsius": 250, "log10_per_second": {"r²SCAN+rVV10": 8.6, "HSE06-D3(BJ)": 7.5, "rev-vdW-DF2": 9.7, "RPBE": null, "ωB97M-V on a cluster": 7.5}, "spread_in_decades": 2.2}, {"celsius": 600, "log10_per_second": {"r²SCAN+rVV10": 10.1, "HSE06-D3(BJ)": null, "rev-vdW-DF2": null, "RPBE": null, "ωB97M-V on a cluster": null}}]}, {"of": "Backwards from the path's end over the saddle.", "rates": [{"celsius": 25, "log10_per_second": {"r²SCAN+rVV10": -5.4, "HSE06-D3(BJ)": -7.4, "rev-vdW-DF2": -5.1, "RPBE": -3.4, "ωB97M-V on a cluster": -10.0}, "spread_in_decades": 4.9}, {"celsius": 250, "log10_per_second": {"r²SCAN+rVV10": 2.4, "HSE06-D3(BJ)": 1.3, "rev-vdW-DF2": 2.6, "RPBE": 3.6, "ωB97M-V on a cluster": -0.3}, "spread_in_decades": 2.9}, {"celsius": 600, "log10_per_second": {"r²SCAN+rVV10": 6.5, "HSE06-D3(BJ)": 5.9, "rev-vdW-DF2": 6.7, "RPBE": 7.2, "ωB97M-V on a cluster": 5.0}, "spread_in_decades": 1.7}]}]}, "notes": ["A separate search over sites and conformers found no product of this equation alone that lies more than 0.05 eV below this path's."], "states": {"about": "All of these are r²SCAN+rVV10's, unless a key names another method. An atom's number is its place in the cell, and a bonded neighbour is any atom within about 1.3 times the sum of the covalent radii, which at a saddle can be a mere contact. Energies count from the surface before the step, with any arriving gas far away. An imaginary wavenumber is from DFT's curvature along a direction that the optimiser's model gave, so its size is roughly a lower limit. An atom's moment is that within its Voronoi cell. A slab's gap and edges are those of the whole thin slab at its k-points, surface states and underside included, so they aren't the material's own. Those points omit Γ, so they can overstate even the slab's gap, and serve only to compare states. Where a molecule has no bound empty level, its LUMO is a state of its box. The dipole is the whole cell's, and is positive where its positive end is on top. Bader's charges are left out where their basins were doubtful, and on a slab with covalent bonds between like atoms, where their signs can mislead. Hirshfeld's are on another scale, and are usually several times smaller. ", "in_order": [{"state": "the surface before the step", "is": "a minimum", "lengths_Å": {"Si49–Si52": 2.42}, "bonded_neighbours_Å": {"Si49": "F73 1.60, Si41 2.35, Si48 2.35, Si52 2.42", "Si52": "F76 1.60, Si44 2.35, Si43 2.35, Si49 2.42"}, "hirshfeld_charges_e": {"Si49": 0.19, "Si52": 0.19}, "gap_eV": {"r²SCAN+rVV10": 1.43, "HSE06-D3(BJ)": 1.88}, "band_edges_from_the_vacuum_eV": {"r²SCAN+rVV10": {"highest_filled": -6.77, "lowest_empty": -5.34}, "HSE06-D3(BJ)": {"highest_filled": -7.13, "lowest_empty": -5.25}}, "dipole_e_Å": -1.02}, {"state": "the arriving gas", "is": "a molecule of CF₃", "bonded_neighbours_Å": {"C81": "F82 1.32, F83 1.32, F84 1.32"}, "hirshfeld_charges_e": {"C81": 0.25}, "moments_muB": {"molecule": 1.0, "C81": 0.73}, "homo_lumo_gap_eV": {"r²SCAN+rVV10": 3.85, "HSE06-D3(BJ)": 4.78}}, {"state": "the adsorbed complex", "is": "a minimum off the path, the lowest that was found with the gas whole, which may lie at another site", "energy_eV": -0.3, "lengths_Å": {"F83–Si46": 3.29, "F83–Si41": 3.29}, "bonded_neighbours_Å": {"Si41": "Si49 2.35, Si50 2.35, Si37 2.36, Si34 2.37", "Si46": "Si51 2.35, Si54 2.35, Si35 2.36, Si34 2.37", "F83": "C81 1.34"}, "hirshfeld_charges_e": {"Si41": -0.02, "Si46": -0.01, "F83": -0.08}, "moments_muB": {"cell": 1.0, "C81": 0.72}, "gap_eV": {"r²SCAN+rVV10": 1.43, "HSE06-D3(BJ)": 1.89}, "dipole_e_Å": -0.95}, {"state": "the path's start", "is": "a minimum", "energy_eV": -0.19, "lengths_Å": {"Si49–C81": 3.87, "Si49–Si52": 2.42}}, {"state": "the saddle", "is": "a saddle", "energy_eV": 0.08, "lengths_Å": {"Si49–C81": 2.55, "Si49–Si52": 2.5}, "angles_deg": {"Si52–Si49–C81": 78}, "imaginary_wavenumber_per_cm": 204, "bonded_neighbours_Å": {"Si49": "F73 1.62, Si48 2.37, Si41 2.38, Si52 2.50", "Si52": "F76 1.60, Si44 2.35, Si43 2.37, Si49 2.50", "C81": "F84 1.31, F83 1.32, F82 1.33"}, "hirshfeld_charges_e": {"Si49": 0.15, "Si52": 0.19, "C81": 0.25}, "moments_muB": {"cell": 1.0, "C81": 0.49}, "gap_eV": {"r²SCAN+rVV10": 0.87, "HSE06-D3(BJ)": 1.34}, "dipole_e_Å": -0.89}, {"state": "the path's end", "is": "a minimum", "energy_eV": -1.0, "lengths_Å": {"Si49–C81": 1.96, "Si49–Si52": 3.61}, "bonded_neighbours_Å": {"Si49": "F73 1.62, C81 1.96, Si48 2.34, Si41 2.35", "Si52": "F76 1.60, Si44 2.32, Si43 2.32", "C81": "F84 1.34, F83 1.36, F82 1.36, Si49 1.96"}, "hirshfeld_charges_e": {"Si49": 0.22, "Si52": 0.21, "C81": 0.18}, "moments_muB": {"cell": 1.0, "Si52": 0.54}, "gap_eV": {"r²SCAN+rVV10": 1.2, "HSE06-D3(BJ)": 1.62}, "dipole_e_Å": -1.03}]}, "structures": {"about": "Positions in Å of the reacting groups and the atoms that hold them, with the vacuum along +z. The minima and saddles are r²SCAN+rVV10's. The slab is periodic in its plane, so two bonded atoms may be printed a cell apart.", "the path's start": "Si41 4.14 6.74 13.71; Si43 4.02 1.42 13.72; Si44 6.74 4.13 13.72; Si48 1.41 4.02 13.73; Si49 3.23 4.94 14.92; Si52 4.93 3.22 14.93; F73 2.85 5.38 16.42; F76 5.33 2.82 16.43; C81 2.30 3.13 18.21; F82 1.97 1.93 18.65; F83 3.49 3.50 18.65; F84 1.38 4.02 18.51", "the saddle": "Si41 4.15 6.68 13.65; Si43 4.01 1.44 13.77; Si44 6.74 4.16 13.69; Si48 1.40 4.02 13.81; Si49 3.17 5.01 15.04; Si52 4.96 3.26 14.95; F73 2.74 6.08 16.18; F76 5.51 2.83 16.39; C81 2.85 3.79 17.26; F82 2.88 2.47 17.23; F83 3.82 4.27 18.02; F84 1.68 4.22 17.67", "the path's end": "Si41 4.15 6.75 13.73; Si43 4.01 1.37 13.70; Si44 6.79 4.15 13.70; Si48 1.39 4.00 13.72; Si49 2.63 5.51 15.01; Si52 5.19 2.97 14.90; F73 1.53 6.62 15.45; F76 5.73 2.42 16.30; C81 3.20 4.87 16.77; F82 3.02 3.53 16.93; F83 4.52 5.11 17.01; F84 2.52 5.48 17.74"}, "run_times": ["search for the step's paths with the learned potential PET-MAD and D3(BJ) (84 atoms): 2,140 s on 16 vCPUs (AMD EPYC).", "starts for a second search with the learned potential PET-MAD and D3(BJ) (84 atoms): 225 s on 8 vCPUs (AMD EPYC).", "searches for saddles and their ends with a learned potential, and not DFT (84 atoms): 17 s on one shared H100.", "single points on a second search's paths with the learned potential PET-MAD and D3(BJ) (84 atoms): 32 s on 4 vCPUs (AMD EPYC).", "search for the lowest product with the learned potential PET-MAD and D3(BJ) (84 atoms): 164 s on 16 vCPUs (AMD EPYC).", "first guesses at the step's saddles with the learned potential PET-MAD and D3(BJ) (84 atoms): 240 s on 16 vCPUs (AMD EPYC).", "relaxations with a learned potential, and not DFT (84 atoms): 12 s on one shared H100.", "checks of the proposed structures with the learned potential PET-MAD and D3(BJ) (84 atoms): 16 s on 8 vCPUs (AMD EPYC).", "search for open lines to the bond with the learned potential PET-MAD and D3(BJ) (84 atoms): 545 s on 16 vCPUs (Intel Xeon).", "search for an intact product with the learned potential PET-MAD and D3(BJ) (84 atoms): 471 s on 16 vCPUs (AMD EPYC).", "single points of a molecule or a capped cluster in HSE06-D3(BJ), ωB97M-V, r²SCAN+rVV10, in a triple-zeta basis, in PySCF, 4 runs (23 to 27 atoms): 293 to 1,035 s each on 16 vCPUs (AMD EPYC, Intel Xeon).", "single points of a molecule or a capped cluster in HSE06-D3(BJ), ωB97M-V, r²SCAN+rVV10, in a triple-zeta basis, in PySCF (4 atoms): 56 s on 8 vCPUs (AMD EPYC)."]}